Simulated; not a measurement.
{"material": "amorphous As₈Te₈₄Se₈", "family": "selector and phase-change alloys", "design": {"base": "Te", "second": "Se", "second_percent": 8, "third": "As", "third_percent": 8, "fourth": null, "fourth_percent": 0}, "nominal_atomic_percent": {"As": 8.0, "Se": 8.0, "Te": 84.0}, "method": "A learned potential (a NEP) made 4 melts of about 100 atoms at 1400 K. The DFT code then cooled them on r²SCAN+rVV10's own forces, from 1200 to 300 K at 14 K/ps under 0.3 GPa, at Γ, with large-core PAW datasets, a cutoff of 300 eV, a smearing of 0.15 eV, steps of 10 fs and a loose convergence of the electrons. It then relaxed the atoms and the volume at 0 K, with its usual datasets. The load was chosen to bring six trial glasses near their measured densities when a learned potential cooled them. So fast a quench leaves more disorder than a real glass has, and the composition may really crystallise or unmix. The DFT code calculated the cells in r²SCAN+rVV10 at Γ, without spin. A cell counts as relaxed if no force is over 0.15 eV/Å. A learned potential proposes how the ions follow a strain or a field, and directions in which it slides are pinned. That can leave one cell's modulus a fifth too high. The moduli are Voigt's averages, an upper bound. Neighbours are counted within 0.4 Å of the sum of their covalent radii but not across four-membered rings, and their means are over the atoms. The mean bond length averages each kind of bond's median. The formation energy is from the elements' crystals, in the same build and at the same cutoff but on their own k-meshes, with no correction. The electrons' responses are plain r²SCAN's. ε∞ and the Born charges are by perturbation theory, on a shifted 2×2×2 mesh. The spectrum is the DFT code's, of independent electrons on a 2×2×2 mesh, with the empty bands raised by HSE06's shift. Tauc's line is fitted where α is 100,000 to 400,000 per cm. The index is at 1550 nm, from that spectrum alone. The index leaves out the defects' absorption, below the Tauc gap or under 0.25 eV in r²SCAN. From that cut up to the foot of the range of Tauc's fit, or to 0.2 eV above the cut if that is higher, ε₂ is capped by a curve of Tauc's form, (1 − cut/E)², which is scaled to meet the spectrum there, so that ε₂ falls to zero with no step. That shape is a choice. The index's standard error holds the cut and the cap still. A nearly gapless cell's index can be a fifth from the others'. The gap between a cell's HSE06 levels is left out where its gap at Γ in r²SCAN+rVV10 is under 0.25 eV, as such a cell may have a lower state with spin. In plain r²SCAN the mean gap of the cells whose HSE06 gaps are given is 0.66 eV at Γ, but 0.49 eV on the spectrum's mesh, so a gap at Γ can overstate a cell's band gap.", "check_against_measurements": "None of these values has been checked against measurements.", "density_g_per_cm3": {"mean": 5.528, "standard_error": 0.032, "cells": 4}, "youngs_modulus_gpa": null, "refractive_index": {"mean": 4.589, "standard_error": 0.18, "cells": 4}, "static_dielectric_constant": {"mean": 30.961, "standard_error": 5.61, "cells": 2}, "tauc_gap_ev": {"mean": 0.663, "standard_error": 0.047, "cells": 4}, "mean_coordination": {"mean": 2.225, "standard_error": 0.03, "cells": 4}, "mean_bond_length_angstrom": {"mean": 2.75, "standard_error": 0.005, "cells": 4}, "formation_energy_ev_per_atom": {"mean": 0.106, "standard_error": 0.002, "cells": 4}, "reuss_lower_bound_on_youngs_modulus_gpa": null, "neighbours": {"As": {"Se": {"number": 0.688, "median_distance_angstrom": 2.421}, "Te": {"number": 2.344, "median_distance_angstrom": 2.656}}, "Se": {"As": {"number": 0.688, "median_distance_angstrom": 2.421}, "Se": {"number": 0.062, "median_distance_angstrom": 2.335}, "Te": {"number": 1.25, "median_distance_angstrom": 2.603}}, "Te": {"As": {"number": 0.223, "median_distance_angstrom": 2.656}, "Se": {"number": 0.119, "median_distance_angstrom": 2.603}, "Te": {"number": 1.827, "median_distance_angstrom": 2.817}}}, "spectrum": {"note": "Near and below the gap it includes the defect states that so fast a quench leaves. There one cell's transition can dominate, and so coarse a mesh can exaggerate it.", "photon_energy_ev": [0.2, 0.7, 1.2, 1.7, 2.2, 2.7, 3.2, 3.7], "epsilon_2": [0.0, 1.783, 9.506, 16.782, 19.036, 18.584, 15.554, 11.823]}, "each_cells_hse06_gap_between_levels_at_gamma_ev": [1.15, 0.909, null, 0.765], "hse06_shift_of_the_spectrum_ev": 0.314, "each_cells_refractive_index": [4.242, 4.613, 5.063, 4.406], "notes_on_the_results": {"why_null": "Values of youngs_modulus_gpa and reuss_lower_bound_on_youngs_modulus_gpa that aren't known to be sound are left out.", "remarks": ["Cell 3 gave no response to a field. Its gap in r²SCAN is under 0.25 eV, at Γ or on a 2×2×2 mesh, which is too narrow for a response to a field.", "Cell 4 gave no elastic constants. The learned potential, which proposes the ions' moves, kept sliding into other minima.", "Cell 4 gave no ions' response. The learned potential, which proposes the ions' moves, kept sliding into other minima.", "HSE06's highest filled and lowest empty levels at Γ may be a defect's.", "HSE06's shift is how much further apart it puts the six levels on each side of the gap, on average, than r²SCAN does.", "Tauc's line is fitted to the cells' mean r²SCAN spectrum of independent electrons, raised by HSE06's shift, where α is 100,000 to 400,000 cm⁻¹.", "The cells that have a spectrum have a mean density of 5.528 g/cm³.", "These cells' mean spectrum absorbs at the index's wavelength (α is about 20,000 cm⁻¹, before any cap), so that figure is the real part.", "The index depends on the place and the shape of its cut. With a linear ramp from 0.2 eV below the cut to 0.2 eV above it, in place of the cap, it would be 4.556."]}, "run_times": ["melt and quench on a learned NEP in LAMMPS, and an anneal on PET-MAD-S 1.6, of which only 4 hot melts are used here, 6 runs (100 atoms): 838 to 1,147 s each on 4 vCPUs (AMD EPYC).", "r²SCAN+rVV10 dynamics in the DFT code, for one of a quench's four stages, 16 runs (100 atoms): 171 to 291 s each on one H100.", "r²SCAN+rVV10 relaxation, 4 runs (100 atoms): 254 to 805 s each on 8 vCPUs (Intel Xeon).", "r²SCAN optical spectrum and HSE06 levels in the DFT code, 4 runs (100 atoms): 141 to 553 s each on 16 vCPUs (AMD EPYC, Intel Xeon).", "r²SCAN+rVV10 elastic constants in the DFT code, with the ions' moves proposed by the learned potential PET-MAD-S 1.6, 3 runs (100 atoms): 373 to 447 s each on 16 vCPUs (AMD EPYC).", "r²SCAN response to a field in the DFT code, 3 runs (100 atoms): 24 to 38 s each on one H100.", "r²SCAN+rVV10 force constants in the DFT code, along moves proposed by the learned potential PET-MAD-S 1.6, 2 runs (100 atoms): 202 to 240 s each on 16 vCPUs (AMD EPYC, Intel Xeon).", "elastic constants in the DFT code, with no result: 158 s on 16 vCPUs (Intel Xeon).", "r²SCAN+rVV10 force constants in the DFT code, with no result: 148 s on 16 vCPUs (AMD EPYC)."]}